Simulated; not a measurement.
{"material": "amorphous Be₀.₈Ti₀.₂O₁.₂ on monolayer MoS₂", "family": "amorphous insulators on monolayer channels", "design": {"channel": "MoS2", "host": "Be", "guest": "Ti", "share": 0.2, "nitrogen": 0}, "what": "one periodic stack of amorphous Be₀.₈Ti₀.₂O₁.₂ and monolayer MoS₂, with two interfaces", "formula": "Be56Mo12Ti14H8O88S24", "method": "A stack is periodic, with one perfect trigonal prismatic sheet of 12 formula units between the two faces of a film of the insulator. The film was melted and quenched alone by the learned potential PET-MAD, with every mass set to 25 u, and four hydrogens on each face, which extra anions balance (two H₂O in an oxide). Restraints kept it within 21 Å, the anions apart, and each hydrogen on an anion near its face. That potential, with D3's dispersion, laid the sheet on the film and set the stack's height. Then r²SCAN+rVV10 relaxed its atoms for up to about eight steps at Γ, and r²SCAN at one other k-point lined up the sheet and the film's middle by the potentials at their atoms. The insulator's edges are medians over 6 cells of the glass alone, which PET-MAD quenched and r²SCAN relaxed. They are from PBE0 with 1/ε∞ of exact exchange, in one snapshot of PET-MAD's zero-point and 300 K vibrations. The sheet is cut from the 2H crystal, as r²SCAN+rVV10 relaxes that. Its edges are the free sheet's in HSE06, each moved as spin–orbit coupling moves r²SCAN's. The code is our DFT code, but for the crystal, the spin–orbit shifts and the glass's ε∞, which are VASP's.", "check_against_measurements": {"summary": "This method failed its check, against 20 barriers for holes by photoemission on MoS₂ and WS₂ of one or more layers. A change of insulator was 1.31 eV off (root mean square), where 0.5 was allowed and predicting no change gives 1.28. The values were 1.0 eV off, and the worst, one each of TiO₂ and ZnO, 2.5 eV. Three changes of channel on silica were 0.95 eV off, against 0.57. Six conduction edges by internal photoemission were from 0.4 eV too low to 1.4 eV too high. These figures are from before hydrogen was tethered to the anions in the melt. The channel's gap, which the barrier for electrons subtracts, is unchecked, as are the density, the permittivity and the bonds.", "properties": {}}, "caveats": ["The barriers rest on the dipoles of the film's faces, which the potential and the assumed amount of hydrogen set, and the standard errors leave that out. The potential feels no long-range field, and nothing keeps a film unpolarised. So a stack's barriers are for the film's middle, between faces whose own can differ by 2 eV. An insulator that is grown on a sheet may meet it quite differently, and its screening of the sheet's gap isn't included.", "A stack has a gap if r²SCAN gives it over 0.3 eV at its one k-point. The others are averaged in, and the mean is unsound if they are the majority.", "By our own rule, a cell is partly crystallised if its cations' strongest Bragg peak is over half a perfect crystal's. Glassy ones have 0.15 to 0.4 of it, and some lie between.", "The hybrid's gaps of these glasses can miss those of real films by about 2 eV either way. Silica's is 9.9 eV against a measured 8.9 (Afanas'ev and Stesmans, 2000).", "The quick quench leaves defects in some films, such as molecules of water, or silicon with under four anions."], "this_stack": {"electron_barrier_ev": 2.044, "hole_barrier_ev": 1.994, "r2scan_gap_at_one_k_point_ev": 2.131}, "mean_of_all_stacks": {"electron_barrier_ev": 1.985, "hole_barrier_ev": 2.051, "percent_with_a_gap": 100.0}, "partly_crystallised": false, "strongest_bragg_peak_of_the_cations": 0.174, "closest_pair_across_without_hydrogen": {"atoms": "S–O", "angstrom": 2.93}, "hydrogens_on_no_anion": 0, "oxygens_with_two_or_more_hydrogens": 0, "quench_ps": 15.3, "structure_from_learned_potential": {"lattice_angstrom": [[11.0, 0.0, 0.0], [-5.5, 9.526, 0.0], [0.0, 0.0, 26.437]], "sites_fractional": [["Mo", 0.1681, 0.663, 0.0543], ["S", 0.8347, 0.3298, 0.9958], ["S", 0.8359, 0.3303, 0.1133], ["Mo", 0.334, 0.9957, 0.0548], ["S", 0.0012, 0.6631, 0.9957], ["S", 0.002, 0.6639, 0.1132], ["Mo", 0.1673, 0.1634, 0.0544], ["S", 0.8347, 0.8309, 0.9963], ["S", 0.835, 0.8309, 0.1132], ["Mo", 0.3342, 0.4966, 0.0545], ["S", 0.0016, 0.1634, 0.9953], ["S", 0.0013, 0.1639, 0.1132], ["Mo", 0.5012, 0.8302, 0.0546], ["S", 0.1683, 0.4965, 0.9955], ["S", 0.1677, 0.4968, 0.1131], ["Mo", 0.5004, 0.3293, 0.0553], ["S", 0.1683, 0.9972, 0.9956], ["S", 0.1674, 0.9972, 0.1133], ["Mo", 0.6672, 0.6631, 0.0548], ["S", 0.3352, 0.3302, 0.996], ["S", 0.333, 0.33, 0.1135], ["Mo", 0.8348, 0.9979, 0.0545], ["S", 0.5011, 0.6633, 0.9959], ["S", 0.5006, 0.6636, 0.1134], ["Mo", 0.669, 0.1629, 0.0549], ["S", 0.3346, 0.83, 0.9956], ["S", 0.334, 0.829, 0.1134], ["Mo", 0.8349, 0.4962, 0.0547], ["S", 0.5018, 0.1627, 0.9969], ["S", 0.5019, 0.1629, 0.1134], ["Mo", 0.0019, 0.8304, 0.0545], ["S", 0.6663, 0.4943, 0.9967], ["S", 0.6683, 0.4972, 0.1138], ["Mo", 0.0018, 0.3297, 0.0542], ["S", 0.6679, 0.997, 0.9959], ["S", 0.6681, 0.9963, 0.1134], ["Be", 0.3773, 0.8354, 0.6295], ["Be", 0.5268, 0.125, 0.7651], ["O", 0.3839, 0.0323, 0.2228], ["Be", 0.5256, 0.423, 0.3815], ["Ti", 0.9724, 0.3864, 0.3733], ["O", 0.9642, 0.6903, 0.4842], ["O", 0.2713, 0.792, 0.3869], ["Be", 0.1874, 0.8717, 0.3756], ["O", 0.401, 0.7785, 0.6831], ["O", 0.3437, 0.3723, 0.7529], ["Be", 0.7926, 0.4561, 0.3756], ["Be", 0.2228, 0.4095, 0.767], ["O", 0.0989, 0.0746, 0.3619], ["O", 0.8994, 0.6925, 0.7039], ["O", 0.0329, 0.8193, 0.7951], ["Ti", 0.6966, 0.6154, 0.7017], ["Be", 0.9465, 0.8851, 0.8146], ["Be", 0.2474, 0.6508, 0.3671], ["Be", 0.4232, 0.5248, 0.5178], ["O", 0.4777, 0.2324, 0.888], ["Be", 0.0019, 0.4416, 0.5557], ["O", 0.3625, 0.7645, 0.5743], ["Be", 0.4507, 0.6947, 0.5645], ["Be", 0.476, 0.3923, 0.7848], ["O", 0.2714, 0.4602, 0.4965], ["O", 0.3664, 0.6105, 0.3638], ["Be", 0.6301, 0.3376, 0.6203], ["Ti", 0.0554, 0.7459, 0.647], ["O", 0.2179, 0.5513, 0.7537], ["O", 0.3283, 0.7134, 0.4708], ["O", 0.6365, 0.4875, 0.7563], ["Be", 0.1884, 0.8764, 0.8153], ["Be", 0.1989, 0.5534, 0.4808], ["Be", 0.4248, 0.332, 0.8712], ["Be", 0.7522, 0.6656, 0.3585], ["O", 0.6682, 0.975, 0.7083], ["O", 0.5922, 0.4342, 0.5872], ["O", 0.8419, 0.6092, 0.3783], ["Be", 0.7419, 0.9881, 0.5468], ["O", 0.7444, 0.9333, 0.6008], ["O", 0.01, 0.4057, 0.6091], ["O", 0.067, 0.1876, 0.4747], ["O", 0.5357, 0.9558, 0.4606], ["O", 0.7098, 0.6752, 0.6322], ["O", 0.8536, 0.8207, 0.34], ["Be", 0.6693, 0.2967, 0.6945], ["O", 0.7696, 0.3865, 0.6522], ["O", 0.613, 0.3411, 0.3833], ["O", 0.2585, 0.023, 0.8392], ["O", 0.5153, 0.4724, 0.8413], ["Be", 0.9714, 0.1433, 0.8211], ["O", 0.0922, 0.6108, 0.6749], ["O", 0.8229, 0.1813, 0.452], ["O", 0.9955, 0.6822, 0.586], ["Ti", 0.3912, 0.0554, 0.2896], ["Be", 0.6892, 0.006, 0.6452], ["Be", 0.905, 0.6944, 0.4273], ["Be", 0.3176, 0.0016, 0.6869], ["Ti", 0.1357, 0.1168, 0.5238], ["Be", 0.5623, 0.5432, 0.6121], ["O", 0.8381, 0.4085, 0.4265], ["Ti", 0.8343, 0.8289, 0.6011], ["Be", 0.9774, 0.7054, 0.7542], ["O", 0.0693, 0.4222, 0.446], ["O", 0.9612, 0.3561, 0.7106], ["O", 0.7992, 0.1676, 0.6504], ["Be", 0.0409, 0.3645, 0.843], ["Be", 0.9766, 0.9228, 0.3836], ["O", 0.0401, 0.9344, 0.5038], ["O", 0.4879, 0.252, 0.7899], ["Be", 0.306, 0.6317, 0.7019], ["O", 0.9987, 0.2488, 0.3542], ["Be", 0.6567, 0.6625, 0.4996], ["O", 0.5439, 0.4917, 0.4972], ["Be", 0.8799, 0.3357, 0.6461], ["O", 0.1101, 0.3094, 0.8053], ["O", 0.2413, 0.8693, 0.4974], ["Be", 0.989, 0.1197, 0.3736], ["Be", 0.5031, 0.9343, 0.697], ["O", 0.1181, 0.5876, 0.5274], ["O", 0.7856, 0.7412, 0.4523], ["Be", 0.1759, 0.096, 0.8484], ["O", 0.8131, 0.3605, 0.3344], ["Be", 0.6559, 0.2562, 0.3397], ["Be", 0.6626, 0.358, 0.7813], ["O", 0.5293, 0.8294, 0.7984], ["Ti", 0.8602, 0.1684, 0.7167], ["O", 0.4332, 0.5503, 0.5835], ["Be", 0.9351, 0.5113, 0.8174], ["O", 0.437, 0.0181, 0.7213], ["Ti", 0.6874, 0.8824, 0.7697], ["Ti", 0.7071, 0.5934, 0.8346], ["Be", 0.5202, 0.66, 0.3823], ["Ti", 0.5172, 0.3284, 0.5294], ["O", 0.9967, 0.1239, 0.6943], ["Be", 0.9002, 0.3448, 0.4672], ["Ti", 0.3599, 0.9026, 0.4437], ["O", 0.3629, 0.1966, 0.308], ["Be", 0.4984, 0.7778, 0.4657], ["Be", 0.7499, 0.8623, 0.4385], ["O", 0.5004, 0.0447, 0.818], ["Be", 0.1663, 0.6245, 0.7991], ["Ti", 0.3841, 0.2999, 0.6929], ["Be", 0.4243, 0.1228, 0.8373], ["O", 0.7683, 0.6386, 0.8981], ["Be", 0.0085, 0.6404, 0.531], ["O", 0.3693, 0.3366, 0.3972], ["O", 0.1057, 0.5424, 0.348], ["O", 0.5908, 0.5766, 0.3627], ["Be", 0.425, 0.8854, 0.8101], ["O", 0.6877, 0.2511, 0.7473], ["O", 0.4963, 0.4935, 0.6685], ["O", 0.8407, 0.0706, 0.7812], ["O", 0.8696, 0.3663, 0.5244], ["O", 0.5331, 0.7077, 0.513], ["O", 0.7756, 0.9631, 0.4918], ["O", 0.5944, 0.2253, 0.5765], ["O", 0.0029, 0.901, 0.6377], ["Be", 0.2686, 0.7443, 0.5264], ["O", 0.5559, 0.113, 0.3172], ["O", 0.3278, 0.2089, 0.5274], ["Be", 0.8925, 0.7862, 0.4992], ["O", 0.5357, 0.9828, 0.6295], ["Ti", 0.2886, 0.1664, 0.3721], ["O", 0.8869, 0.9942, 0.4088], ["O", 0.59, 0.7811, 0.4185], ["O", 0.2583, 0.5189, 0.6599], ["O", 0.9349, 0.223, 0.8673], ["O", 0.6799, 0.0864, 0.54], ["O", 0.0591, 0.5089, 0.8431], ["O", 0.7837, 0.7378, 0.542], ["O", 0.7796, 0.7818, 0.8121], ["O", 0.6645, 0.7404, 0.7252], ["O", 0.3176, 0.0311, 0.4042], ["Be", 0.1477, 0.3472, 0.4674], ["Be", 0.6923, 0.0569, 0.4789], ["Be", 0.1258, 0.5108, 0.6421], ["Be", 0.3441, 0.4651, 0.6342], ["Be", 0.0543, 0.5161, 0.7253], ["O", 0.2611, 0.7867, 0.8104], ["Be", 0.678, 0.3268, 0.4356], ["Be", 0.7114, 0.2515, 0.532], ["O", 0.6146, 0.2702, 0.4863], ["O", 0.2448, 0.0943, 0.6923], ["O", 0.0089, 0.5877, 0.7672], ["O", 0.248, 0.8798, 0.6454], ["Be", 0.0983, 0.8486, 0.4731], ["Ti", 0.1064, 0.1046, 0.6512], ["O", 0.0203, 0.0347, 0.8356], ["O", 0.7775, 0.4663, 0.8248], ["O", 0.2067, 0.9013, 0.315], ["Be", 0.5813, 0.0818, 0.5846], ["O", 0.5254, 0.2705, 0.6725], ["O", 0.2682, 0.2932, 0.6408], ["O", 0.0516, 0.8433, 0.41], ["Be", 0.8994, 0.093, 0.4582], ["O", 0.264, 0.2549, 0.8664], ["O", 0.0553, 0.1143, 0.5819], ["H", 0.3248, 0.5172, 0.3501], ["H", 0.4424, 0.0686, 0.1931], ["H", 0.81, 0.8723, 0.3283], ["H", 0.1249, 0.8776, 0.295], ["H", 0.2192, 0.2986, 0.8469], ["H", 0.79, 0.7204, 0.9182], ["H", 0.5772, 0.2734, 0.8925], ["H", 0.8463, 0.1924, 0.8831]]}, "structure_after_r2scan": {"lattice_angstrom": [[11.0, 0.0, 0.0], [-5.5, 9.526, 0.0], [0.0, 0.0, 26.437]], "sites_fractional": [["Mo", 0.2158, 0.6612, 0.0503], ["S", 0.8824, 0.3279, 0.9918], ["S", 0.8839, 0.3284, 0.11], ["Mo", 0.3823, 0.9941, 0.0507], ["S", 0.0485, 0.6607, 0.9913], ["S", 0.0499, 0.6618, 0.1096], ["Mo", 0.2158, 0.1611, 0.0504], ["S", 0.8829, 0.8291, 0.9923], ["S", 0.8832, 0.8281, 0.1096], ["Mo", 0.3827, 0.495, 0.0507], ["S", 0.0493, 0.1613, 0.9913], ["S", 0.0499, 0.1618, 0.1097], ["Mo", 0.5494, 0.828, 0.0506], ["S", 0.2161, 0.4945, 0.9913], ["S", 0.2159, 0.495, 0.1095], ["Mo", 0.5492, 0.3275, 0.0515], ["S", 0.2165, 0.9948, 0.9912], ["S", 0.2156, 0.9945, 0.1095], ["Mo", 0.7156, 0.6605, 0.0508], ["S", 0.3838, 0.3289, 0.992], ["S", 0.3816, 0.3277, 0.1099], ["Mo", 0.883, 0.9955, 0.0509], ["S", 0.5496, 0.6612, 0.9915], ["S", 0.5492, 0.6614, 0.1098], ["Mo", 0.7168, 0.1612, 0.0513], ["S", 0.3828, 0.8281, 0.9913], ["S", 0.3822, 0.8273, 0.1096], ["Mo", 0.8826, 0.4945, 0.051], ["S", 0.5507, 0.1612, 0.9925], ["S", 0.5493, 0.1602, 0.1101], ["Mo", 0.05, 0.8281, 0.0505], ["S", 0.7147, 0.4922, 0.9924], ["S", 0.7162, 0.4947, 0.1103], ["Mo", 0.0498, 0.328, 0.0505], ["S", 0.7164, 0.9953, 0.9917], ["S", 0.716, 0.994, 0.11], ["Be", 0.3672, 0.8367, 0.6303], ["Be", 0.5164, 0.1257, 0.7663], ["O", 0.3892, 0.046, 0.221], ["Be", 0.5118, 0.4207, 0.3819], ["Ti", 0.9605, 0.3847, 0.375], ["O", 0.9539, 0.6909, 0.4843], ["O", 0.2601, 0.7912, 0.3867], ["Be", 0.1779, 0.8723, 0.3751], ["O", 0.3898, 0.7794, 0.6841], ["O", 0.3336, 0.3743, 0.7546], ["Be", 0.7802, 0.4541, 0.3758], ["Be", 0.2122, 0.4102, 0.7687], ["O", 0.0861, 0.0709, 0.3597], ["O", 0.8886, 0.6934, 0.7055], ["O", 0.0208, 0.8173, 0.7972], ["Ti", 0.6865, 0.6174, 0.7028], ["Be", 0.935, 0.885, 0.8155], ["Be", 0.2342, 0.6484, 0.3681], ["Be", 0.4122, 0.5253, 0.5189], ["O", 0.4688, 0.2308, 0.8894], ["Be", 0.9915, 0.4434, 0.5566], ["O", 0.3525, 0.7665, 0.5749], ["Be", 0.4412, 0.6966, 0.5656], ["Be", 0.4651, 0.3928, 0.7868], ["O", 0.261, 0.4611, 0.4973], ["O", 0.3504, 0.6047, 0.3669], ["Be", 0.6188, 0.3383, 0.6215], ["Ti", 0.0458, 0.7478, 0.6477], ["O", 0.208, 0.5525, 0.7552], ["O", 0.318, 0.7141, 0.4711], ["O", 0.6267, 0.4914, 0.7587], ["Be", 0.1763, 0.875, 0.8177], ["Be", 0.1887, 0.554, 0.4817], ["Be", 0.4154, 0.3318, 0.874], ["Be", 0.7383, 0.6634, 0.359], ["O", 0.6569, 0.9758, 0.7094], ["O", 0.5811, 0.4351, 0.5887], ["O", 0.8288, 0.6072, 0.3784], ["Be", 0.7316, 0.9895, 0.5475], ["O", 0.734, 0.9345, 0.6015], ["O", 0.9995, 0.4066, 0.6099], ["O", 0.0556, 0.1882, 0.4755], ["O", 0.5257, 0.9578, 0.4604], ["O", 0.7009, 0.6754, 0.6331], ["O", 0.8384, 0.8182, 0.3406], ["Be", 0.6592, 0.2974, 0.6956], ["O", 0.7588, 0.3871, 0.6532], ["O", 0.6006, 0.3398, 0.384], ["O", 0.2473, 0.0225, 0.841], ["O", 0.5052, 0.4717, 0.8437], ["Be", 0.9607, 0.1432, 0.8222], ["O", 0.0808, 0.6114, 0.6761], ["O", 0.813, 0.183, 0.4519], ["O", 0.9854, 0.6846, 0.5864], ["Ti", 0.383, 0.0559, 0.2887], ["Be", 0.6787, 0.0073, 0.646], ["Be", 0.8939, 0.6932, 0.4272], ["Be", 0.3078, 0.003, 0.688], ["Ti", 0.1237, 0.1166, 0.5247], ["Be", 0.5522, 0.5448, 0.6135], ["O", 0.8267, 0.4095, 0.4274], ["Ti", 0.8249, 0.8307, 0.6021], ["Be", 0.9667, 0.705, 0.7556], ["O", 0.0587, 0.4234, 0.4472], ["O", 0.9519, 0.3569, 0.7122], ["O", 0.7891, 0.1687, 0.6514], ["Be", 0.0289, 0.3632, 0.8445], ["Be", 0.9645, 0.9208, 0.3828], ["O", 0.0291, 0.9351, 0.5035], ["O", 0.4776, 0.2531, 0.791], ["Be", 0.2955, 0.6328, 0.7033], ["O", 0.9944, 0.2518, 0.3559], ["Be", 0.646, 0.6629, 0.5005], ["O", 0.5327, 0.4921, 0.4983], ["Be", 0.8686, 0.3361, 0.6466], ["O", 0.0991, 0.3091, 0.8068], ["O", 0.2297, 0.8701, 0.4972], ["Be", 0.9793, 0.1186, 0.3735], ["Be", 0.4924, 0.9344, 0.6984], ["O", 0.108, 0.5893, 0.5281], ["O", 0.7743, 0.741, 0.4528], ["Be", 0.1648, 0.0961, 0.8499], ["O", 0.8, 0.3556, 0.3356], ["Be", 0.643, 0.2528, 0.3412], ["Be", 0.6521, 0.3583, 0.7826], ["O", 0.5182, 0.8286, 0.8], ["Ti", 0.85, 0.1695, 0.7178], ["O", 0.4234, 0.5521, 0.5849], ["Be", 0.9246, 0.5112, 0.8191], ["O", 0.4268, 0.019, 0.7225], ["Ti", 0.6764, 0.8834, 0.7706], ["Ti", 0.6965, 0.5937, 0.8343], ["Be", 0.5067, 0.6579, 0.3834], ["Ti", 0.5057, 0.3292, 0.5309], ["O", 0.9853, 0.1229, 0.6953], ["Be", 0.8894, 0.3458, 0.4681], ["Ti", 0.3487, 0.901, 0.4437], ["O", 0.3545, 0.1962, 0.3074], ["Be", 0.4882, 0.7781, 0.4661], ["Be", 0.7392, 0.8624, 0.4386], ["O", 0.4901, 0.0449, 0.819], ["Be", 0.1561, 0.6242, 0.8009], ["Ti", 0.3739, 0.301, 0.6945], ["Be", 0.4132, 0.1218, 0.8384], ["O", 0.7691, 0.6459, 0.8969], ["Be", 0.999, 0.6429, 0.5314], ["O", 0.3545, 0.3332, 0.3968], ["O", 0.0905, 0.5423, 0.3494], ["O", 0.577, 0.5745, 0.3636], ["Be", 0.4143, 0.8851, 0.8116], ["O", 0.6777, 0.2525, 0.7484], ["O", 0.4857, 0.4946, 0.6698], ["O", 0.8305, 0.0712, 0.7821], ["O", 0.8588, 0.3676, 0.5253], ["O", 0.5224, 0.7087, 0.5138], ["O", 0.7651, 0.9644, 0.4923], ["O", 0.5835, 0.226, 0.5777], ["O", 0.9918, 0.9009, 0.6393], ["Be", 0.2581, 0.746, 0.527], ["O", 0.5436, 0.109, 0.3189], ["O", 0.3158, 0.2085, 0.5291], ["Be", 0.8815, 0.7865, 0.4996], ["O", 0.5257, 0.9843, 0.6303], ["Ti", 0.2759, 0.1637, 0.3707], ["O", 0.8772, 0.995, 0.4092], ["O", 0.5788, 0.7806, 0.419], ["O", 0.2472, 0.5194, 0.6613], ["O", 0.9207, 0.2207, 0.8686], ["O", 0.669, 0.0874, 0.5404], ["O", 0.0483, 0.5083, 0.8449], ["O", 0.7736, 0.7386, 0.5428], ["O", 0.7682, 0.7829, 0.8121], ["O", 0.6529, 0.7425, 0.7253], ["O", 0.3061, 0.0305, 0.4036], ["Be", 0.137, 0.3477, 0.4683], ["Be", 0.6822, 0.0586, 0.4791], ["Be", 0.1146, 0.5111, 0.6434], ["Be", 0.3341, 0.4668, 0.6356], ["Be", 0.0436, 0.517, 0.7266], ["O", 0.2502, 0.7865, 0.8126], ["Be", 0.6666, 0.3293, 0.4368], ["Be", 0.7003, 0.2528, 0.5328], ["O", 0.6034, 0.2719, 0.4874], ["O", 0.2355, 0.0959, 0.6933], ["O", 0.9978, 0.5874, 0.7687], ["O", 0.2377, 0.8818, 0.6463], ["Be", 0.0872, 0.8497, 0.4726], ["Ti", 0.0968, 0.1057, 0.6525], ["O", 0.0092, 0.0342, 0.8368], ["O", 0.7663, 0.4652, 0.8261], ["O", 0.1985, 0.9034, 0.3143], ["Be", 0.5707, 0.0826, 0.5853], ["O", 0.515, 0.2714, 0.6738], ["O", 0.2577, 0.2943, 0.6421], ["O", 0.0406, 0.8428, 0.4095], ["Be", 0.8894, 0.0944, 0.4584], ["O", 0.2539, 0.2544, 0.8689], ["O", 0.0429, 0.1107, 0.5831], ["H", 0.3084, 0.5096, 0.3544], ["H", 0.465, 0.0805, 0.1968], ["H", 0.7945, 0.8689, 0.3281], ["H", 0.1167, 0.8806, 0.2942], ["H", 0.2103, 0.3, 0.8499], ["H", 0.8031, 0.7373, 0.9121], ["H", 0.569, 0.2727, 0.8926], ["H", 0.827, 0.191, 0.8795]]}, "definitions": "The barrier for holes is the channel's valence edge less the insulator's, and that for electrons is the insulator's conduction edge less the channel's. By our own rule, the glass's valence edge passes over one filled level for every 20 anions, which in oxides usually puts it 0.2 to 0.7 eV under the highest, and with nitrogen can put it further. Its conduction edge passes over up to as many empty levels that are spread over fewer than ten atoms.", "run_times": ["r²SCAN and HSE06 on the channel in our DFT code, 2 runs (3 to 12 atoms): 8 to 30 s each on 16 vCPUs (AMD EPYC, Intel Xeon).", "melt, quench and vibrations of the glass with PET-MAD, 6 runs (132 atoms): 2,782 to 10,249 s each on 4 vCPUs (AMD EPYC).", "r²SCAN relaxation of the glass in our DFT code, 6 runs (132 atoms): 163 to 365 s each on 16 vCPUs (AMD EPYC, Intel Xeon).", "levels of the glass in our DFT code, once with HSE06 and twice with dielectric-dependent PBE0, 6 runs (132 atoms): 193 to 381 s each on 16 vCPUs (AMD EPYC).", "melt and quench of the film with PET-MAD, 16 runs (166 atoms): 1,348 to 3,224 s each on 4 vCPUs (AMD EPYC, Intel Xeon).", "relaxation of the sheet on the film with PET-MAD and D3, 16 runs (202 atoms): 436 to 1,002 s each on 4 vCPUs (AMD EPYC, Intel Xeon).", "r²SCAN+rVV10 relaxation of the stack in our DFT code, 16 runs (202 atoms): 57 to 118 s each on 16 vCPUs (AMD EPYC, Intel Xeon)."]}